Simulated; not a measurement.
{"formula": "NaAsS2", "space_group": "P2_1/c", "property": "an insulator's quasiparticle gap, with spin–orbit coupling", "method": {"name": "G₀W₀ with spin–orbit coupling, starting from the crystal as relaxed in r²SCAN", "program": "dft", "run_in": "G₀W₀ with spin–orbit coupling", "as_run": ["G₀W₀ from r²SCAN, by the DFT code, on the structure that r²SCAN relaxed in the DFT code, with the screening's full dependence on frequency and without phonons. Each band edge is then moved as spin–orbit coupling moves it in r²SCAN."], "by_quantity": ["band gap, least direct gap: G₀W₀ from r²SCAN, plus r²SCAN's shift by spin–orbit coupling"], "in_general": "One step of many-body perturbation theory corrects the band edges, usually r²SCAN's. With elements beyond Ni, each then moves as spin–orbit coupling moves it in r²SCAN. Excitons and phonons are left out. On 23 heavy-atom crystals it missed measured gaps by 0.2 eV on average and 0.9 at worst, mostly too wide. Beyond those, CsF's was 0.8 too narrow. Copper's filled d levels make gaps about 1 eV too narrow, probably partly because our basis is incomplete. The DFT code calculates the quasiparticle levels, and r²SCAN's with and without the coupling. Our own scripts extrapolate the first in plane waves and k-points, interpolate them onto the crystal's denser bands, and add the coupling's effect.", "caveats": ["No parameter was fitted to measurement, but r²SCAN is G₀W₀'s usual start here because it came nearest to measured gaps in tests, which may have included this crystal."]}, "notes": ["G₀W₀ from r²SCAN, by the DFT code, on the structure that r²SCAN relaxed in the DFT code, with the screening's full dependence on frequency and without phonons. Each band edge is then moved as spin–orbit coupling moves it in r²SCAN."], "values": {"band_gap_by_G₀W₀_plus_r²SCAN's_shift_by_spin–orbit_coupling_in_eV": 2.52, "least_direct_gap_by_G₀W₀_plus_r²SCAN's_shift_by_spin–orbit_coupling_in_eV": 2.52, "excess_of_the_least_direct_gap_over_the_band_gap_by_G₀W₀_plus_r²SCAN's_shift_by_spin–orbit_coupling_in_eV": 0}, "structure": {"cell": {"a": 5.855, "b": 11.526, "c": 5.608, "beta": 90.65}, "sites": [["Na", "4e", -0.0013, 0.1248, 0.2631], ["As", "4e", 0.4423, 0.1444, 0.7499], ["S", "4e", 0.0725, 0.1258, 0.7644], ["S", "4e", 0.4942, 0.6606, 0.1605]], "relaxed_in": "r²SCAN", "starting_structure": "a measured one from the Crystallography Open Database"}, "notes_on_the_results": {"notes": ["Band gap in G₀W₀, with spin–orbit coupling: 2.52 eV, direct, at the zone-boundary point k = (0.5, 0, 0). Here k is in the reciprocal axes of the conventional cell. Without the coupling the band gap is 2.52 eV. The steps and the error that follow are of that gap.", "In r²SCAN, G₀W₀'s two edge states lie 1.55 eV apart. With bare exact exchange in place of r²SCAN's exchange and correlation they would lie 6.8 eV apart, so screening takes back 4.3 eV. The quasiparticles' weights Z are 0.75 at the top and 0.78 at the bottom.", "Convergence: 18 k-points, with the screening and the empty bands cut off at 100 eV, give an unconverged 2.44 eV. Extrapolating the mesh, from 8 and 18 points, changes that by −0.01 eV. Extrapolating the basis, by runs with harder PAW files and cutoffs of up to 260 eV on a coarser mesh, and by a remainder that is fitted to higher cutoffs in small cells, changes it by +0.08 eV. The numerical error is about ±0.05 eV, mostly from the basis."], "on_the_method": {"caveats": ["The numerical error is about ±0.05 eV, mostly from the basis."], "uncertainty_of_the_calculation": {"band gap": "0.05 eV"}}}, "run_times": {"this_calculation": ["G₀W₀@r²SCAN quasiparticle energies with their ground state, 4 runs (16 atoms): from 21 s (2 k-points, 931 bands, 100 eV screening cutoff) to 64 s (2 k-points, 1,893 bands, 165 eV screening cutoff) on 4 vCPUs (Intel Xeon), summing to 2.8 min.", "G₀W₀@r²SCAN quasiparticle energies with their ground state, 2 runs (16 atoms): 32 s (18 k-points, 931 bands, 100 eV screening cutoff) and 72 s (2 k-points, 3,675 bands, 260 eV screening cutoff) on 16 vCPUs (Intel Xeon).", "r²SCAN single point with band energies (16 atoms, 24 k-points, bands at 10 k-points): 12 s on 4 vCPUs (Intel Xeon).", "r²SCAN+SOC single point with band energies (16 atoms, 24 k-points, with a search for the band edges over many further k-points): 13 s on 16 vCPUs (AMD EPYC).", "Together these used 43 vCPU-minutes."]}}